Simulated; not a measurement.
{"formula": "SrLaAgSeS2", "space_group": "Cmcm", "property": "Seebeck coefficient against doping and temperature", "of": {"carriers": "holes"}, "method": {"name": "Boltzmann equation at a constant relaxation time, on r²SCAN's bands with spin–orbit coupling and without rVV10", "program": "The DFT code and BoltzTraP2 26.3.1", "known_error": "In our only tests with gaps over 1 eV in r²SCAN, on three oxides and TiCoSb, whose gaps reach 2.2 eV, it fell short of all 14 measured coefficients, typically by a third. Our checks add no k-points between the lines that a note describes, so a value can occasionally be off by several times what they show, above all where many bands cross near an edge, as in a supercell."}, "notes": ["Each mass is that of one parabolic band with as many holes and the same conductivity or Seebeck coefficient.", "The values without an axis are for grains of all orientations side by side.", "While one sign of carrier conducts, the coefficient depends on how the relaxation time changes with energy, and not on its length. The second set of values has scattering in proportion to the density of states, which in doped crystals missed measurements by more, nearly always falling short, and sometimes had the wrong sign.", "The highest power factor is sought among the dopings of 10¹⁷ to 10²¹ per cm³ that give the coefficient the carriers' own sign, and leave the Fermi level within 0.5 eV of the gap.", "Doping only moves the Fermi level in the static crystal's bands, which is crude at 10²¹ per cm³. Phonon drag and polarons are left out, and whether the crystal can be so doped or so heated isn't calculated.", "The remaining notes are on the crystal's structure and ground state.", "r²SCAN+rVV10 puts Cu's and Ag's filled d levels too high, so such a compound's gap is typically 0.6 to 1.1 eV too narrow, and can close."], "values": {"net_doping_per_cm3": [1e+18, 1e+19, 1e+20, 1e+21], "seebeck_coefficient_microvolt_per_K": {"300 K": [561, 366, 194, 70], "600 K": [682, 484, 292, 124], "900 K": [741, 543, 347, 164]}, "seebeck_coefficient_with_scattering_by_density_of_states_microvolt_per_K": {"300 K": [465, 271, 109, 28], "600 K": [589, 392, 205, 65], "900 K": [659, 461, 267, 100]}, "seebeck_coefficient_by_axis_microvolt_per_K": {"a": {"300 K": [555, 361, 194, 75], "600 K": [687, 490, 298, 133], "900 K": [748, 550, 354, 171]}, "b": {"300 K": [570, 374, 194, 84], "600 K": [697, 499, 308, 154], "900 K": [767, 569, 373, 193]}, "c": {"300 K": [565, 370, 195, 60], "600 K": [672, 474, 280, 104], "900 K": [724, 526, 330, 145]}}, "conductivity_over_relaxation_time_1e18_per_ohm_m_s": {"300 K": [0.021, 0.21, 1.9, 15], "600 K": [0.017, 0.17, 1.6, 14], "900 K": [0.014, 0.14, 1.4, 12]}, "conductivity_over_relaxation_time_by_axis_1e18_per_ohm_m_s": {"a": {"300 K": [0.029, 0.28, 2.6, 22], "600 K": [0.023, 0.23, 2.3, 20], "900 K": [0.02, 0.2, 2.0, 18]}, "b": {"300 K": [0.0066, 0.066, 0.64, 4.8], "600 K": [0.0057, 0.057, 0.56, 5.1], "900 K": [0.0053, 0.053, 0.52, 5.0]}, "c": {"300 K": [0.027, 0.27, 2.5, 20], "600 K": [0.021, 0.21, 2.1, 16], "900 K": [0.017, 0.17, 1.6, 13]}}, "fermi_level_below_the_valence_band_top_eV": {"300 K": [-0.1, -0.04, 0.03, 0.16], "600 K": [-0.27, -0.15, -0.02, 0.14], "900 K": [-0.47, -0.29, -0.11, 0.1]}, "conductivity_mass_in_electron_masses": {"300 K": [1.4, 1.4, 1.5, 1.8], "600 K": [1.7, 1.7, 1.7, 2.0], "900 K": [2.0, 2.0, 2.0, 2.3]}, "seebeck_mass_in_electron_masses": {"300 K": [1.7, 1.7, 2.0, 2.4], "600 K": [2.2, 2.2, 2.2, 2.4], "900 K": [2.3, 2.3, 2.3, 2.3]}, "highest_power_factor_over_relaxation_time_1e10_W_per_m_K2_s": {"300 K": 9.0, "600 K": 22, "900 K": 33}, "doping_at_that_power_factor_per_cm3": {"300 K": 4e+20, "600 K": 7e+20, "900 K": 1e+21}, "seebeck_coefficient_at_that_power_factor_microvolt_per_K": {"300 K": 116, "600 K": 152, "900 K": 167}, "gap_of_these_bands_eV": 2.14}, "structure": {"cell": {"a": 4.162, "b": 13.539, "c": 11.029}, "sites": [["Ag", "4c", 0, 0.4778, 0.25], ["Sr", "4c", 0, 0.7649, 0.25], ["La", "4a", 0, 0, 0], ["Se", "4c", 0, 0.0979, 0.25], ["S", "8f", 0, 0.3621, 0.0721]], "relaxed_in": "r²SCAN+rVV10", "starting_structure": "a calculated one from the Open Quantum Materials Database"}, "ground_state": {"method": "r²SCAN+rVV10", "program": "dft", "energy_above_hull_meV_per_atom": 67, "magnetic_order": "none"}, "notes_on_the_results": {"notes": ["The bands have a gap of 2.14 eV, against a gap of 2.18 eV without spin–orbit coupling. r²SCAN puts empty f bands too low and filled ones too high, so these results would be unreliable if the narrow f bands of La lay near a band edge, which this calculation doesn't tell.", "Within 0.3 eV of their top, the valence bands have maxima at Γ (one valley), at Γ (one valley, 0.05 eV lower), at Γ (one valley, 0.20 eV lower) and at the zone-boundary point k = (0, 0, 0.5) (one valley, 0.29 eV lower). Here k is in the reciprocal axes of the conventional cell. Valleys with a barrier of under 15 meV between them count as one. Where two bands cross, the interpolation can make the crossing look like a valley.", "The sums count the calculated bands' states within 1.2 eV of the band edges, with BoltzTraP2's limit on the Fermi function's argument (fd._FD_XMAX) set to 60. For the second set, our script finds the mean squared velocity at each energy in bins of 0.005 meV, on up to eight randomly shifted k-meshes.", "BoltzTraP2 interpolated the bands from 290 k-points that symmetry leaves distinct, and misses further points near the edges by about 1 meV. The crystal's lattice planes lie up to 11.0 Å apart, so each k-point near a band edge was put on a line of 12 across the zone, at right angles to those planes. As a check, the sums were repeated with lines of half as many, and with a Fourier series that is smoother from one line to the next, each time with other random shifts. That changes the given tables of Seebeck coefficients and conductivities by 4% or less, with a coefficient's size taken as at least 86 μV/K and at most 500."]}, "run_times": {"this_property": ["r²SCAN single point, 2 runs (12 atoms): 13 s (40 k-points) and 24 s (144 k-points) on 4 vCPUs (AMD EPYC).", "r²SCAN single point with band energies, 2 runs (12 atoms, 40 k-points): 13 s (bands at 8 k-points) and 32 s (bands at 52 k-points) on 4 vCPUs (AMD EPYC).", "r²SCAN+SOC single point with band energies, 3 runs (12 atoms, 40 k-points): from 25 s (bands at 25 k-points) to 1.9 min (bands at 79 k-points) on 16 vCPUs (Intel Xeon), summing to 2.8 min.", "r²SCAN+SOC single point with band energies (12 atoms, 40 k-points, bands at 190 k-points): 2.6 min on 16 vCPUs (Intel Xeon).", "BoltzTraP2, band interpolation and Boltzmann transport, 3 runs (12 atoms, 13 bands): from 14 s (290 irreducible k-points) to 15 s (177 irreducible k-points) on 4 vCPUs (AMD EPYC), summing to 44 s.", "BoltzTraP2, band interpolation and search for valleys (12 atoms, 13 bands, 106 irreducible k-points): 4 s on 4 vCPUs (AMD EPYC).", "Together these used 95 vCPU-minutes."]}}